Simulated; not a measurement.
{"formula": "Ca12Al14O33", "space_group": "I-4", "property": "the optical frequencies, with the atoms that move in each", "method": {"name": "lattice dynamics at Γ, starting from the crystal as relaxed in vdW-DF3-opt2", "program": "VASP 6.6.1", "run_in": "vdW-DF3-opt2", "as_run": ["VASP calculated the vibrations at Γ from displacements in vdW-DF3-opt2, for the relaxed crystal."], "in_general": "The harmonic frequencies at the zone centre of the primitive cell are calculated in the ground state's own method and magnetic order, for a metal or an insulator. They leave out the longitudinal shift, anharmonicity and the rest of the zone, so they can't show that a crystal is stable. Against 15 or more crystals' measurements, r²SCAN's and HSE06's highest frequency was typically 2 or 3% off, more if soft. Our DFT code gives the force constants, or VASP the forces on displaced atoms, from which our own scripts take them. The scripts impose the crystal's symmetry and the acoustic sum rule, and find the modes.", "caveats": ["The real crystal has an extra oxide ion in a sixth of its cages, at random. This is an ordered model of it."]}, "notes": ["VASP calculated the vibrations at Γ from displacements in vdW-DF3-opt2, for the relaxed crystal."], "values": {"lowest_optical_vibration_at_Γ_in_cm⁻¹": 35, "highest_vibration_at_Γ_without_the_longitudinal_shift_in_cm⁻¹": 913}, "structure": {"cell": {"a": 12.024, "c": 11.922}, "sites": [["Ca", "4e", 0, 0, 0.3215], ["Ca", "4f", 0, 0.5, 0.5143], ["Ca", "8g", 0.1116, 0.2471, 0.1227], ["Ca", "8g", 0.1351, 0.754, 0.6233], ["Al", "2a", 0, 0, 0], ["Al", "2c", 0, 0.5, 0.25], ["Al", "8g", 0.0165, 0.7692, 0.8568], ["Al", "8g", 0.018, 0.7305, 0.3925], ["Al", "8g", 0.1259, 0.2504, 0.6258], ["O", "2b", 0, 0, 0.5], ["O", "8g", 0.035, 0.1903, 0.723], ["O", "8g", 0.0368, 0.3091, 0.5255], ["O", "8g", 0.0592, 0.5968, 0.3415], ["O", "8g", 0.0612, 0.8932, 0.9212], ["O", "8g", 0.0678, 0.3186, 0.9367], ["O", "8g", 0.0696, 0.1933, 0.3065], ["O", "8g", 0.1476, 0.7115, 0.8144], ["O", "8g", 0.1539, 0.7793, 0.4286]], "relaxed_in": "vdW-DF3-opt2", "starting_structure": "a calculated one from the Alexandria database"}, "notes_on_the_results": {"notes": ["Optical vibrations at Γ in cm⁻¹, each with the element that has the largest share of its kinetic energy: 35 (×2, 74% O), 70 (×2, 79% O), 72 (71% Ca), 99 (47% O), 118 (×2, 53% O), 132 (57% O), 133 (×2, 48% Ca), 138 (54% Ca), 143 (68% Ca), 148 (×2, 44% O), 152 (46% Ca), 152 (46% Ca), 154 (×2, 65% Ca), 155 (46% O), 157 (56% Ca), 165 (×2, 72% Ca), 167 (66% Ca), 169 (43% O), 173 (×2, 47% Ca), 175 (54% Ca), 177 (52% Ca), 180 (58% Ca), 182 (×2, 45% Ca), 182 (69% Ca), 183 (49% Ca), 189 (×2, 59% Ca), 201 (54% O), 202 (×2, 67% Ca), 203 (53% O), 210 (×2, 47% O), 215 (50% Ca), 218 (×2, 50% O), 229 (48% O), 232 (×2, 48% O), 233 (50% O), 234 (70% O), 241 (64% Ca), 243 (66% O), 245 (44% O), 246 (×2, 53% Ca), 255 (66% Ca), 256 (×2, 61% O), 259 (48% O), 260 (×2, 56% Ca), 264 (63% O), 264 (57% O), 267 (×2, 60% O), 268 (64% O), 273 (67% O), 275 (×2, 57% O), 281 (44% O), 288 (59% O), 289 (×2, 57% O), 289 (64% O), 297 (69% O), 301 (×2, 62% O), 304 (76% O), 310 (78% O), 310 (×2, 66% O), 317 (80% O), 326 (88% O), 333 (×2, 55% O), 335 (69% O), 341 (51% O), 343 (×2, 45% O), 346 (46% O), 351 (×2, 49% O), 352 (59% O), 366 (68% O), 371 (×2, 75% O), 377 (76% O), 377 (78% O), 387 (×2, 61% O), 392 (79% O), 398 (67% O), 400 (74% O), 403 (×2, 74% O), 404 (70% O), 409 (×2, 75% O), 415 (74% O), 425 (75% O), 430 (×2, 77% O), 431 (76% O), 432 (82% O), 436 (59% O), 444 (×2, 58% O), 495 (×2, 58% O), 504 (62% O), 507 (71% O), 509 (62% O), 530 (62% O), 550 (70% O), 561 (×2, 62% O), 562 (62% O), 566 (54% Al), 576 (×2, 50% Al), 583 (64% O), 593 (×2, 63% Al), 595 (56% Al), 605 (×2, 67% Al), 606 (56% Al), 617 (63% Al), 619 (70% Al), 629 (55% Al), 638 (×2, 62% Al), 755 (72% O), 765 (×2, 58% O), 767 (59% O), 797 (62% O), 798 (×2, 65% O), 803 (75% O), 808 (×2, 72% O), 809 (74% O), 821 (×2, 74% O), 827 (73% O), 837 (55% O), 837 (72% O), 837 (×2, 72% O), 839 (71% O), 859 (79% O), 864 (84% O), 866 (×2, 77% O), 866 (84% O), 875 (85% O), 880 (×2, 80% O), 894 (81% O), 898 (76% O), 909 (×2, 75% O), 913 (74% O). In a polar crystal these are the transverse frequencies.", "Each element's frequency in cm⁻¹, if one of its atoms moved in every primitive cell, all in step, with the other atoms held, as a root mean square over sites and directions: Ca 231, Al 535 and O 512. The root mean square of all the frequencies at Γ, with the three acoustic ones as zero, is 475 cm⁻¹."]}, "run_times": {"this_calculation": ["VASP, vdW-DF3-opt2 forces in one displaced cell for Γ phonons, 90 runs (59 atoms, 3×3×3 k-mesh): 15 to 50 min each on 16 vCPUs, summing to 42 h."]}}